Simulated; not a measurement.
{"formula": "BaGeTeO6", "space_group": "P312", "property": "point defect", "of": {"defect": "O vacancy"}, "method": {"name": "DD-RSH-CAM supercell at one k-point, with the atoms held where r²SCAN left them after a search in PBEsol, and corrected for its size", "program": "VASP 6.6.1, with our DFT code for the band gap and the permittivities, and pydefect 0.10.1 for the correction", "known_error": "Seven anion vacancies' levels were 0.2 eV from measured ones on average."}, "notes": ["Charges from +2 to 0 were calculated, in a supercell of 72 atoms whose images lie 10.2 Å apart. There, at one mean-value k-point, away from Γ, VASP relaxed six defect structures with PBEsol, and then, with r²SCAN, the best at each charge that the defect held. A relaxation stops, often at its first step in the second functional, once it is predicted to gain under 4 meV more in the first or 8 meV in the second, and that gain is counted. One that runs out of steps may have up to 50 meV left. The size correction (after Kumagai and Oba) uses a static permittivity of 7.8 to 10.6 by axis.", "VASP then ran DD-RSH-CAM on three of the defect's structures and on the perfect cell, with the atoms held. Those are the states that were stable in r²SCAN or might become so, and the hybrid hasn't tested any other charge. The valence-band top is the perfect cell's highest level, moved by r²SCAN's step from its k-point to the true top, and the gap of 7.1 eV is DD-RSH-CAM's by our DFT code. These values leave out spin–orbit coupling, which hardly changes the ground state's gap. DD-RSH-CAM's share of exact exchange falls from 100% at short range to 31% at long range, which is the inverse of the crystal's electronic permittivity, and is half way between at 0.3 Å.", "The remaining notes are on the crystal's structure and ground state.", "The gap in r²SCAN is typically 20 to 30% too narrow, by our tests."], "caution": "Some of these results are doubtful; see the notes after them.", "values": {"host_band_gap_eV": 7.06, "stable_charges": [2, 1, 0], "further_charges_may_be_stable": true, "transition_levels": [{"charges": "+2/+1", "above_valence_band_eV": 3.81, "below_conduction_band_eV": 3.25}, {"charges": "+1/0", "above_valence_band_eV": 3.93, "below_conduction_band_eV": 3.13}]}, "structure": {"cell": {"a": 5.11, "c": 5.848}, "sites": [["Ba", "1a", 0, 0, 0], ["Ge", "1d", "1/3", "2/3", 0.5], ["Te", "1f", "2/3", "1/3", 0.5], ["O", "6l", 0.0039, 0.3885, 0.6856]], "relaxed_in": "r²SCAN", "starting_structure": "a calculated one, made by putting other elements into a structure from the Materials Project or the Crystallography Open Database and relaxing it with the learned potential PET-OMat"}, "ground_state": {"method": "r²SCAN", "program": "our DFT code", "energy_above_hull_meV_per_atom": 0, "magnetic_order": "none"}, "notes_on_the_results": {"notes": ["As the Fermi level rises through the gap, the defect's charge goes from +2 to +1, then 0. (+2/+1) lies 3.81 eV above the valence-band top and 3.25 eV below the conduction-band bottom. (+1/0) lies 3.93 eV above the valence-band top and 3.13 eV below the conduction-band bottom. No negative state was found to be stable in the gap.", "Counting from the valence-band top, the study from r²SCAN's energies, in HSE06's gap of 5.0 eV, has (+2/+1) at 2.30 eV; (+1/0) at 2.40 eV. That puts (+2/+1) 2.73 eV and (+1/0) 2.63 eV below HSE06's conduction-band bottom.", "At a charge of +2, its nearest Ge (at first 1.91 Å away) moves about 0.3 Å outwards, and its nearest Te (at first 1.93 Å away) moves about 0.25 Å outwards. At a charge of +1, with one unpaired electron and 83% of the atoms' spin on one Te and three O, its nearest Ge (at first 1.91 Å away) moves about 0.35 Å outwards, and its nearest Te (at first 1.93 Å away) moves by under 0.05 Å on average. At a charge of 0, its nearest Ge (at first 1.91 Å away) moves about 0.4 Å outwards, and its nearest Te (at first 1.93 Å away) moves about 0.25 Å inwards.", "At a charge of 0, DD-RSH-CAM leaves a force of 1.4 eV/Å, net of any in the perfect cell, on an atom, so that state might gain up to some tenths of an eV by relaxing.", "No run was made at a negative charge, since the search stops where PBEsol shows no level of the defect's own for more electrons, so such a state isn't ruled out.", "The charge +1 is stable by only 0.06 eV, which is within this method's error, so it may not be stable at all. In our tests on nine oxides of Zn, Cd or main-group metals, DD-RSH-CAM's gap was always wider than the measured one, by 0.7 eV on average. So this gap may be too wide, and levels may lie nearer one edge or both than is given.", "Another form of this crystal is 3 meV per atom lower, so this one may be unstable to a distortion that this supercell can't hold."]}, "run_times": {"this_property": ["Our DFT code, r²SCAN DFPT permittivity and Born charges with their ground state (9 atoms, 81 k-points, further k-points of its own for the field's response): 18 s on 4 vCPUs (AMD EPYC).", "Our DFT code, RPA@r²SCAN dielectric matrix at one q-point with its ground state (9 atoms, 3 k-points, 1,187 empty bands, 150 eV screening cutoff): 12 s on 16 vCPUs (Intel Xeon).", "Our DFT code, DD-RSH-CAM single point (9 atoms, 4×4×4 k-mesh): 28 s on 16 vCPUs (Intel Xeon).", "Our DFT code, DD-RSH-CAM's screened stand-in single point with band energies (9 atoms, 4×4×4 k-mesh, bands at 1 k-point): 33 s on 16 vCPUs (Intel Xeon).", "Our DFT code, r²SCAN single point (9 atoms, 81 k-points): 8 s on 4 vCPUs (Intel Xeon).", "Our DFT code, HSE06 single point with band energies (9 atoms, 4×4×4 k-mesh, bands at 1 k-point): 23 s on 16 vCPUs (AMD EPYC).", "Our DFT code, r²SCAN single point with band energies (9 atoms, 180 k-points, bands at 4 k-points): 15 s on 4 vCPUs (AMD EPYC).", "Our DFT code, r²SCAN DFPT Γ-point phonons, permittivity and Born charges with their ground state (9 atoms, 81 k-points, further k-points of its own for the field's response): 20 s on 16 vCPUs (AMD EPYC).", "pydefect, finite-size charge corrections, 8 runs: 2 to 3 s each on 4 vCPUs, summing to 21 s.", "Its runs, timed or not, include those on the perfect crystal, and the semilocal search for the defect's structures."]}}